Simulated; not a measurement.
{"formula": "Ba2MgAg4Zn3", "space_group": "P-4m2", "property": "relaxed structure and formation energy", "method": {"name": "r²SCAN", "program": "dft", "known_error": "On alloys and other crystals with few anions or none in our tests, it missed measured formation enthalpies by 0.05 eV per atom and volumes by 1.5% on average. Its competing phases and elements may have used any of our builds. Put on one zero, their energies agreed within 0.13 meV per atom in nine of ten, but about one magnetic run in fifty ended in another state."}, "notes": ["A learned potential took the relaxation's first steps, and DFT finished it. No distortion of lower symmetry was looked for, except any that an order of spins or orbitals brings, so the crystal may be unstable against one.", "The hull is built from a list of measured and predicted phases of these elements, in the same method. Most of those were relaxed by a learned potential and then loosely by DFT, which in a few left the potential's cell as it was.", "In our tests the cohesive energies of 22 transition metals missed by 0.4 eV per atom on average, and a compound carries its elements' errors in proportion.", "The states at the Fermi level are averaged over about 0.1 eV.", "A label such as Ag1 counts that element's sites, in the structure's order.", "The formation energy is relative to bcc Ba, hcp Mg, fcc Ag and hcp Zn.", "Our list of phases has no other structure of this formula, so none was compared."], "values": {"formation_energy_eV_per_atom": -0.193, "energy_above_hull_meV_per_atom": 67, "cohesive_energy_eV_per_atom": 2.36, "band_gap_eV": 0.0, "states_at_fermi_level_per_eV_per_atom": 0.48, "unenhanced_sommerfeld_coefficient_mJ_per_K2_per_mol_of_atoms": 1.14, "density_g_per_cm3": 6.41, "volume_Å3_per_atom": 24.0, "magnetic_order": "none", "dimensions_of_bonding": 3, "is_polar": false, "nearest_neighbours_Å": {"Ag–Zn": 2.67, "Mg–Ag": 2.77, "Ba–Ag": 3.49}, "neighbours": {"Ba": "8 Ag (4 at 3.49 and 4 at 3.61 Å), 7 Zn (4 at 3.59, 2 at 3.67 and 1 at 3.82 Å) and 2 Mg at 3.67 Å", "Mg": "4 Ag at 2.77 Å, 4 Zn at 3.34 Å and 4 Ba at 3.67 Å", "Ag1 and Ag2": "4 Zn at 2.67 Å, 4 Ag at 3.34 Å and 4 Ba at 3.49 Å", "Ag3": "3 Zn (1 at 2.69 and 2 at 2.77 Å), 2 Mg at 2.77 Å and 4 Ba at 3.61 Å", "Zn1": "4 Ag at 2.77 Å, 4 Mg at 3.34 Å and 4 Ba at 3.67 Å [distorted cuboctahedron]", "Zn2": "5 Ag (4 at 2.67 and 1 at 2.69 Å) and 5 Ba (4 at 3.59 and 1 at 3.82 Å)"}, "lowest_mixture_of_other_formulas": [{"formula": "BaAg2", "space_group": "P6/mmm", "share_of_atoms": 0.45, "formation_energy_eV_per_atom": -0.291, "structure_is_from": "the Materials Project"}, {"formula": "BaZn5", "space_group": "Cmcm", "share_of_atoms": 0.263, "formation_energy_eV_per_atom": -0.26, "structure_is_from": "the Materials Project"}, {"formula": "MgAg", "space_group": "Pm-3m", "share_of_atoms": 0.2, "formation_energy_eV_per_atom": -0.211, "structure_is_from": "the Materials Project"}, {"formula": "BaZn13", "space_group": "Fm-3c", "share_of_atoms": 0.087, "formation_energy_eV_per_atom": -0.216, "structure_is_from": "the Materials Project"}], "energy_above_that_mixture_meV_per_atom": 67}, "structure": {"cell": {"a": 4.724, "c": 10.755}, "sites": [["Ba", "2g", 0, 0.5, 0.2613], ["Mg", "1a", 0, 0, 0], ["Ag", "1c", 0.5, 0.5, 0.5], ["Ag", "1d", 0, 0, 0.5], ["Ag", "2g", 0, 0.5, 0.866], ["Zn", "1b", 0.5, 0.5, 0], ["Zn", "2g", 0, 0.5, 0.6161]], "relaxed_in": "r²SCAN", "before_relaxation": {"source": "a calculated one from the Alexandria database", "space_group": "P-4m2", "cell": {"a": 4.725, "c": 11.057}, "sites": [["Ba", "2g", 0, 0.5, 0.2597], ["Mg", "1a", 0, 0, 0], ["Ag", "1c", 0.5, 0.5, 0.5], ["Ag", "1d", 0, 0, 0.5], ["Ag", "2g", 0, 0.5, 0.8656], ["Zn", "1b", 0.5, 0.5, 0], ["Zn", "2g", 0, 0.5, 0.6206]]}}, "notes_on_the_results": {"notes": ["The BaAg₂ in the mixture lies 7 meV per atom below a measured form, which is in space group Imma (COD 2009180).", "No lower state came from starting with parallel spins."]}, "run_times": {"relaxation_and_ground_state": ["The learned potential PET-MAD, first guess at the structure, which DFT may not use (10 atoms): 13 s on 4 vCPUs (Intel Xeon).", "r²SCAN single point, 5 runs (10 atoms): from 14 s (128 k-points, light settings) to 31 s (128 k-points, spin-polarised, light settings) on 4 vCPUs (AMD EPYC), summing to 2.1 min.", "r²SCAN relaxation (10 atoms, 192 k-points, 6 steps): 16 s on 16 vCPUs (AMD EPYC).", "r²SCAN single point with band energies (10 atoms, 196 k-points, bands at 111 k-points): 23 s on 16 vCPUs (AMD EPYC).", "Together these used 20 vCPU-minutes."]}}